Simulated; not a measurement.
{"fragment": "Co(CO)2", "formula": "CoC2O2", "covered_by": "SiCl*, 10 in the cell, or 8.5 a nm²", "face": "CoSi(100)", "about": "Part of a network of reactions for the thermal atomic layer deposition of CoSi on itself. The slab was cut from the crystal at rev-vdW-DF2's lattice (a = 4.419 Å), and is 7.5 Å thick, with its lowest 50% of atoms held and Co and Si outermost. In rev-vdW-DF2 it had the lowest surface energy, by only 1 to 3%, of 29 endings of 6 low-index faces that aren't polar, each in its smallest cell, at chemical potentials midway between those of the film's equilibria with its two neighbouring solids. In rev-vdW-DF2's tests of this slab with Cl, CO and an adatom, a finer k-mesh than the energies' moved an energy of adsorption by up to 0.008 eV (0.5%), a wider cell (where the site was the same) by 0.005 eV (0.3%), and more held layers by 0.01 eV (0.7%), where the percentages are of those energies' mean size. The clean slab has no moment in rev-vdW-DF2, but r²SCAN+rVV10 has a magnetic state that is 20 meV an atom lower, which isn't used.", "method": "Plane-wave PAW DFT in our DFT code. rev-vdW-DF2 made the structures and vibrations, from starts that learned potentials proposed, and r²SCAN+rVV10, optB88-vdW and RPBE are single points on those structures. optB88-vdW is close kin to rev-vdW-DF2, so their agreement shows little. RPBE has no dispersion, so it binds large fragments too weakly, to the slab and to each other. A star marks what is adsorbed. Energies are electronic, with no zero-point energy unless they say so. PET-MAD ran with D3 dispersion. The slab is Co48Si48, with its lowest 48 atoms held, in a cell of 1.17 nm² by 25 Å, with a dipole correction. Its k-mesh is 2×2 shifted for structures and 3×3 for energies, which are extrapolated from a Gaussian smearing of 0.2 eV. Each energy had a search for lower electronic states. rev-vdW-DF2's also tested for a magnet, and the other methods have spin only where it found one. In a bond or a structure the slab's atoms are marked (s) and the layer's (l), and z is from the slab's highest atom under the layer alone. Atoms count as bonded within 1.22 times the sum of their covalent radii plus 0.1 Å, and hollows of different stacking aren't told apart. Wavenumbers are with the slab held still, so by the reduced mass the stretch of a bond to one of its atoms is too low, by up to about half where that atom is much the lighter. The layer is held still too, so the stretch of a heavy atom's bond to one of its light atoms can be several times too low. The layer's copies are spectators, and whatever the equation names is added to them. Every structure has that same count, which stay whole on the slab but are arranged anew, and its energy is taken against the layer alone, as its own search arranged it, which needn't be the lowest way. What is added can squeeze the spectators into the rest of a small cell, which can cost more than on a wide face at this coverage. Only a metal atom that is added, bare or in a complex, may bond to spectators, and not if one of its ligands is their like. Any other bond to one counts as another species, and so as another step. Whether such a layer would form, or last at a process's temperature, isn't tested here.", "the_layer_alone_in_rev-vdW-DF2": {"copies_by_their_bonds": {"Si to 2 Co and 3 Si": 4, "Si to 1 Co and 1 Si": 3, "Si to 2 Co and 2 Si": 2, "Si to 1 Co and 2 Si": 1}, "contacts_of_bonding_length_between_copies": {"Si–Si": 7}}, "known_errors": ["Against 9 binding energies of H, O and small molecules on Ru, Rh and Ir, derived from measurements, the mean absolute error was 0.33 eV (29% of the mean size) in rev-vdW-DF2, 0.49 (43%) in r²SCAN+rVV10, 0.33 (29%) in optB88-vdW and 0.29 (25%) in RPBE. In rev-vdW-DF2, all of them were too strong. RPBE's error is mostly that of NH₃ and two alkanes, which it binds too weakly or not at all. In rev-vdW-DF2, 7 differences between them of over 0.2 eV (0.61 on average) were 25% off, and 100% had the right sign. So rev-vdW-DF2 missed our pass mark (0.2 eV and 25%, with differences under 50% off and 85% right in sign). Trends between faces are barely tested. No measured case had a halogen, a precursor or a large ligand, or was on Mo or a compound.", "In all 26 whole reactions that were checked against tabulated enthalpies (of metal halides, carbonyls and RuO₄), all four methods put the way from the gaseous precursor to the film too far uphill, by a mean 1.6 to 1.9 eV a molecule (47% to 57% of the mean size). Their spread doesn't show this error, and how it's shared among the steps is unknown.", "That check is of clean faces. Among spectators only two values were checked, water's binding among O on Ru and CO's barrier to burning among O on Rh (with 0.44 of a layer, against the measured 0.5), and the mean absolute error was 0.18 eV (20% of the mean size) in rev-vdW-DF2, 0.33 (37%) in r²SCAN+rVV10, 0.18 (21%) in optB88-vdW and 0.27 (30%) in RPBE. These are too few for a pass.", "A lower arrangement may exist. A fragment that is no step's reactant has seldom had such a start.", "Of 161 random states and tops on covered faces, a search twice as long from another seed found one lower by over 0.1 eV for 29 (18%), by 1.12 eV at most, and only a higher one for 25. It found one for 1 of the 2 that had none.", "In 14 random cases with no spin in the narrower cells, VASP's r²SCAN+rVV10 gave the saddles' heights over their two ends within 0.008 eV of this program's on average (1.0% of their mean size), and 0.04 eV at worst."], "search": "The learned potential PET-MAD relaxed 56 starts, and then 32 changes to the lowest. Some were set aside, as a spectator broke up (30 starts); a spectator rose out of contact with the slab (5 starts). Another learned potential relaxed the lowest again. DFT relaxed 5 of the proposed structures.", "reaction": "Co(solid) + 2 CH4(g) + 2 H2O(g) → Co(CO)2* + 6 H2(g)", "its_energy_eV": {"covered": {"rev-vdW-DF2": 3.39, "r²SCAN+rVV10": 4.14, "optB88-vdW": 3.17, "RPBE": 5.02, "range": "1.85 eV, 47% of their mean size (0.97 eV without RPBE)", "signs": "agree"}, "clean": {"rev-vdW-DF2": 2.27, "r²SCAN+rVV10": 2.95, "optB88-vdW": 2.09, "RPBE": 2.93}}, "rise_from_the_clean_face_eV": {"rev-vdW-DF2": 1.12, "r²SCAN+rVV10": 1.19, "optB88-vdW": 1.08, "RPBE": 2.09, "range": "1.01 eV, 74% of their mean size (0.11 eV without RPBE)", "signs": "agree"}, "in_rev-vdW-DF2": {"bonded": "Co to 3 Co and 2 Si; C to 1 Co; Co to a spectator's Si", "bonded_on_the_clean_face": "Co to 2 Co and 2 Si; C to 1 Co", "bonds_to_the_slab_Å": {"Co1–Si(s)": [2.24, 2.32], "Co1–Co(s)": [2.58, 2.61, 2.79], "C4–Co(s)": [1.86]}, "own_bonds_Å": {"Co1–C2": 1.75, "C2–O3": 1.15, "Co1–C4": 1.99, "C4–O5": 1.17}, "bader_charge_e": -0.73, "bader_charges_e": {"Co1": -0.16, "C2": 0.89, "O3": -1.1, "C4": 0.74, "O5": -1.09}, "work_function_eV": {"the_layer_alone": 5.46, "with_it": 5.52}, "wavenumbers_cm-1": "91 117 154 175 208 265 268 354 401 426 465 505 537 1826 1997", "to_the_nearest_spectators_Å": ["Co1–Si(l) 2.13", "O5–Cl(l) 2.66", "O3–Cl(l) 3.09"], "structure_Å": "Co1 0.00 0.00 1.06; C2 0.87 -0.74 2.38; O3 1.43 -1.18 3.29; C4 -1.77 -0.60 1.73; O5 -2.05 -0.69 2.86; Co(s) 0.23 -1.40 -1.13; Si(s) -0.78 0.86 -0.95; Si(s) 1.88 0.05 -0.16; Co(s) -2.20 -0.74 -0.08; Co(s) 0.78 2.52 0.17; Si(l) -0.02 1.83 2.15; Cl(l) -4.30 -2.12 2.95; Cl(l) -0.47 -3.56 3.80"}, "run_times": ["a search for a fragment's layers with the learned potential PET-MAD (132 atoms): 4,840 s on 16 vCPUs (AMD EPYC).", "anneals by molecular dynamics, and relaxations with a learned potential, and not DFT (116 atoms): 110 s on one shared H100.", "relaxations with a learned potential, and not DFT, 2 runs (116 to 121 atoms): 1 to 2 s each on one shared H100.", "rev-vdW-DF2 relaxation of a slab in our DFT code, 10 runs (116 to 121 atoms): 95 to 717 s each on 16 vCPUs (AMD EPYC, Intel Xeon).", "rev-vdW-DF2 single point on a slab in our DFT code, with a search for lower electronic states, 3 runs (116 to 121 atoms): 109 to 775 s each on 16 vCPUs (AMD EPYC, Intel Xeon).", "a search for a fragment's poses with the learned potential PET-MAD (101 atoms): 1,404 s on 16 vCPUs (AMD EPYC).", "a search for a fragment's poses among spectators with the learned potential PET-MAD (121 atoms): 998 s on 16 vCPUs (Intel Xeon).", "r²SCAN+rVV10 single point on a slab in our DFT code, with a search for lower electronic states, 2 runs (116 to 121 atoms): 223 to 344 s each on 16 vCPUs (AMD EPYC, Intel Xeon).", "optB88-vdW single point on a slab in our DFT code, with a search for lower electronic states, 2 runs (116 to 121 atoms): 69 to 80 s each on 16 vCPUs (AMD EPYC).", "RPBE single point on a slab in our DFT code, with a search for lower electronic states, 2 runs (116 to 121 atoms): 57 to 73 s each on 16 vCPUs (AMD EPYC).", "rev-vdW-DF2 force constants of an adsorbate by finite differences in our DFT code (121 atoms): 854 s on 16 vCPUs (Intel Xeon)."]}